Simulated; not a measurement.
{"formula": "CeYAc2O6", "space_group": "P2_1/c", "property": "relaxed structure and formation energy", "method": {"name": "r²SCAN+U (U = 1 eV on Ce)", "program": "dft", "known_error": "On oxides and halides of Ce and uranium in our tests, it missed measured formation enthalpies by 0.04 eV per atom on average."}, "notes": ["A learned potential took the relaxation's first steps, and DFT finished it. No distortion of lower symmetry was looked for, except any that an order of spins or orbitals brings, so the crystal may be unstable against one.", "The values with spin–orbit coupling rest on a further run, with no atom moved and the spins started along c. All the others leave it out.", "The hull is built from a list of measured and predicted phases of these elements, in the same method. Most of those were relaxed by a learned potential and then loosely by DFT, which in a few left the potential's cell as it was.", "The energies of the metals with a U, and of O₂, F₂ and Cl₂, each have a shift that is fitted to measured formation enthalpies.", "A label such as O1 counts that element's sites, in the structure's order.", "Our list of phases has no other structure of this formula, so none was compared.", "Actinium has no stable isotope, so this crystal is radioactive.", "The electrons with a U may settle in several states, and this is the lowest that a search found in this cell. The moment on Ce is the spin alone, without the orbital moment, which opposes the spin and is usually larger.", "The formation energy isn't corrected for spin–orbit coupling.", "In our tests on UO₂, CeO₂ and CeF₃, the gap in r²SCAN+U was about 1 to 3 eV too narrow (against the measured gaps in Chen and Kaltsoyannis, J. Phys. Chem. C 126, 11426, 2022; Lukens et al., Chemical Science, 2023; and Itoh et al., Journal of Luminescence, 2009).", "r²SCAN+U can choose the wrong magnetic order, or give one to a crystal that really has none."], "caution": "Some of these results are doubtful; see the notes after them.", "values": {"formation_energy_eV_per_atom": -3.764, "energy_above_hull_meV_per_atom": 25, "band_gap_eV": 1.63, "gap_is_direct": true, "least_direct_gap_eV": 1.63, "density_g_per_cm3": 7.68, "volume_Å3_per_atom": 16.84, "magnetic_order": "ferromagnetic", "kind_of_order_is_decided_in_this_method": false, "net_moment_μB_per_formula_unit": 1.0, "band_gap_with_spin_orbit_eV": 1.6, "dimensions_of_bonding": 3, "is_polar": false, "nearest_neighbours_Å": {"Y–O": 2.25, "Ce–O": 2.36, "Ac–O": 2.47}, "neighbours": {"Ce": "6 O (2 at 2.36, 2 at 2.37 and 2 at 2.42 Å) [CeO₆ octahedron, angles 85 to 95°]", "Y": "6 O (2 at 2.25, 2 at 2.28 and 2 at 2.30 Å) [YO₆ octahedron, angles 87 to 93°]", "Ac": "8 O at 2.47 to 3.24 Å [1 more O at 3.78 Å]", "O1": "1 Y at 2.30 Å, 1 Ce at 2.42 Å and 2 Ac at 2.47 and 2.61 Å", "O2": "1 Y at 2.25 Å, 1 Ce at 2.37 Å and 3 Ac (1 at 2.48, 1 at 2.88 and 1 at 3.20 Å)", "O3": "1 Y at 2.28 Å, 1 Ce at 2.36 Å and 3 Ac (1 at 2.48, 1 at 2.84 and 1 at 3.24 Å)"}, "shortest_distances_of_other_pairs_Å": {"Ce–Ac": 3.58, "Y–Ac": 3.6}, "lowest_mixture_of_other_formulas": [{"formula": "YAcO3", "space_group": "Pnma", "share_of_atoms": 0.5, "formation_energy_eV_per_atom": -3.837, "structure_is_by_analogy": true}, {"formula": "Ce2O3", "space_group": "Ia-3", "share_of_atoms": 0.25, "formation_energy_eV_per_atom": -3.795, "structure_is_from": "the Materials Project"}, {"formula": "Ac2O3", "space_group": "P-3m1", "share_of_atoms": 0.25, "formation_energy_eV_per_atom": -3.688, "structure_is_from": "the Materials Project"}], "energy_above_that_mixture_meV_per_atom": 25}, "structure": {"cell": {"a": 6.086, "b": 6.287, "c": 10.686, "beta": 124.54}, "sites": [["Ce", "2a", 0, 0, 0], ["Y", "2d", 0.5, 0, 0.5], ["Ac", "4e", 0.2645, 0.0493, 0.7486], ["O", "4e", 0.1313, 0.0589, 0.2575], ["O", "4e", 0.267, 0.691, 0.0657], ["O", "4e", 0.3813, 0.203, 0.0709]], "relaxed_in": "r²SCAN+U (U = 1 eV on Ce)", "before_relaxation": {"source": "a calculated one from the Alexandria database", "space_group": "P2_1/c", "cell": {"a": 6.11, "b": 6.304, "c": 10.744, "beta": 124.53}, "sites": [["Ce", "2a", 0, 0, 0], ["Y", "2d", 0.5, 0, 0.5], ["Ac", "4e", 0.2644, 0.0483, 0.7482], ["O", "4e", 0.1288, 0.0605, 0.2561], ["O", "4e", 0.2671, 0.6933, 0.0663], ["O", "4e", 0.3789, 0.2036, 0.0725]]}}, "notes_on_the_results": {"notes": ["The lowest orders that were compared lie within 1 meV per magnetic atom of each other, so in this method the crystal would order only below about 10 K, if at all, unless other pairs of spins couple more strongly.", "Through its 6 O, Ce shares faces with 2 Ac, edges with 4 Ac, and corners with 6 Y and 2 Ac. Through its 6 O, Y shares faces with 2 Ac, edges with 4 Ac, and corners with 6 Ce and 2 Ac. Through its 8 O, Ac shares faces with 1 Ce and 1 Y, edges with 2 Ce, 2 Y and 4 Ac, and corners with 1 Ce, 1 Y and 6 Ac.", "The formation energy is relative to Ce's fitted energy, hcp Y (ferromagnetic in r²SCAN, unlike the real metal; the moments lower that metal by about 40 meV per Y atom), fcc Ac and O₂'s fitted energy.", "The magnetic order is undecided, since the lowest states are too close to rank with confidence.", "Occupations of the f shells' natural orbitals, out of 1 for each spin, with U = 1 eV on Ce: Ce, majority 0.98, 0.04 × 2, 0.03, 0.01 × 3 and minority 0.03 × 3, 0.01 × 3, 0.00.", "The band gap is direct, at Γ. Both edges of the gap belong to the majority spin."]}, "run_times": {"relaxation_and_ground_state": ["The learned potential PET-MAD, first guess at the structure, which DFT may not use (20 atoms): 13 s on 4 vCPUs (Intel Xeon).", "r²SCAN+U single point, 8 runs (20 atoms): from 31 s (24 k-points, light settings) to 2.8 min (36 k-points, spin-polarised) on 4 vCPUs (Intel Xeon), summing to 11 min.", "r²SCAN+U single point, 10 runs (spin-polarised): from 22 s (20 atoms, 24 k-points, light settings) to 2.5 min (40 atoms, 54 k-points) on 16 vCPUs (Intel Xeon), summing to 13 min.", "r²SCAN+U search for the lowest filling of the orbitals, 2 runs (20 atoms, 8 k-points, spin-polarised, light settings): 54 to 55 s each on 4 vCPUs (Intel Xeon).", "r²SCAN+U relaxation (20 atoms, 36 k-points, spin-polarised, 8 steps): 5.0 min on 16 vCPUs (Intel Xeon).", "r²SCAN+U single point with band energies, 3 runs (20 atoms, spin-polarised): from 41 s (24 k-points, bands at 18 k-points) to 2.1 min (108 k-points, bands at 85 k-points) on 16 vCPUs (Intel Xeon), summing to 4.0 min.", "r²SCAN+U+SOC single point with band energies (20 atoms, 24 k-points, bands at 18 k-points): 3.8 min on 16 vCPUs (Intel Xeon).", "Together these used 7.7 vCPU-hours."]}}